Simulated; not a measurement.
{"material": "amorphous Al₂O₃ on GaSb", "family": "amorphous insulators on silicon, germanium and other cubic channels", "design": {"channel": "GaSb", "host": "Al", "guest": "Al", "share": 0.2, "nitrogen": 0}, "what": "one periodic stack of amorphous Al₂O₃ and GaSb(001), with two interfaces", "formula": "Al74Ga48O123Sb40", "method": "A stack is periodic, with two abrupt interfaces on GaSb(001), and has no native oxide, interlayer, hydrogen or fixed charge. Both of the channel's faces end in Ga. The insulator has just enough extra anions to take the electrons of the faces' cut bonds. The insulator was melted and quenched between the faces by the learned potential PET-MAD, with every mass set to 25 u, under restraints that keep the channel whole, its back bonds free of anions, the anions apart and the film unpolarised. Then r²SCAN relaxed it for up to about eight steps at one k-point, with the channel's inner planes held, and lined up the two sides by the potentials at their atoms. The insulator's edges are medians over 6 cells of the glass alone, which PET-MAD quenched and r²SCAN relaxed. They are from PBE0 with 1/ε∞ of exact exchange, in one snapshot of PET-MAD's zero-point and 300 K vibrations. The channel's edges are HSE06's at r²SCAN's lattice, with the valence edge raised as spin–orbit coupling raises r²SCAN's. The code is our DFT code, but for the channel's lattice and spin–orbit shift and the glass's ε∞, which are VASP's.", "check_against_measurements": {"summary": "This method failed its check, against internal photoemission from one group on 12 channels and photoemission from seven groups on silicon. Between channels, a change in the insulator's conduction edge over the channel's valence edge was 0.68 eV off (root mean square), where 0.5 was allowed and predicting no change gives 0.70. A change of insulator was 0.69 eV off for electrons, against 0.64, and 0.87 for holes, against 0.92. Without silica, both were about twice as far off as predicting no change. Against internal photoemission, the conduction edges of insulators other than silica lay 0.5 eV too low on silicon, on average, and 0.5 eV too high on germanium. Barriers for holes were 0.7 eV too high on average, and Al₂O₃'s and HfO₂'s on silicon 0.9 to 2.3 eV too high. Nine of the alloy channels weren't compared, SiGe among them. The channel's gap, which the barrier for electrons subtracts, is unchecked, as are the density, the permittivity and the bonds.", "properties": {}}, "caveats": ["The potential feels no long-range field, and it sets where the ions near the interface end up, and so the interface's dipole. Melting eight pairs again in r²SCAN moved their mean barriers by up to 0.7 eV, and the standard errors leave that out.", "A stack has a gap if r²SCAN gives it over 0.3 eV at its one k-point. The others are averaged in, and the mean is unsound if they are the majority.", "By our own rule, a cell is partly crystallised if its cations' strongest Bragg peak is over half a perfect crystal's. Glassy ones have 0.15 to 0.4 of it, and some lie between.", "The hybrid's gaps of these glasses can miss those of real films by about 2 eV either way. Silica's is 9.9 eV against a measured 8.9 (Afanas'ev and Stesmans, 2000)."], "against_photoemission": "In this design's mean, the insulator's conduction edge over the channel's valence edge is 0.17 eV below one group's measured value, and the barrier for holes is 1.37 eV above what follows from that group's gap of the insulator.", "this_stack": {"electron_barrier_ev": 1.507, "hole_barrier_ev": 5.226, "r2scan_gap_at_one_k_point_ev": 1.124}, "mean_of_all_stacks": {"electron_barrier_ev": 2.362, "hole_barrier_ev": 4.372, "percent_with_a_gap": 100.0}, "partly_crystallised": false, "strongest_bragg_peak_of_the_cations": 0.162, "mean_atom_of_the_channel_faces": {"bonds_to_insulator_anions": 2.062, "bonds_to_insulator_cations": 0.25, "bonds_along_the_face": 0.0, "share_with_under_four_bonds": 0.0}, "largest_force_left_ev_angstrom": 0.025, "quench_ps": 13.8, "structure_from_learned_potential": {"lattice_angstrom": [[12.272, 0.0, 0.0], [0.0, 12.272, 0.0], [0.0, 0.0, 32.94]], "sites_fractional": [["Ga", 0.0151, 0.0159, 0.4687], ["Ga", 0.2263, 0.2109, 0.4753], ["Ga", 0.0303, 0.5233, 0.4591], ["Ga", 0.2422, 0.7337, 0.4597], ["Ga", 0.5091, 0.0109, 0.4688], ["Ga", 0.7083, 0.2112, 0.4714], ["Ga", 0.5506, 0.5377, 0.4632], ["Ga", 0.7664, 0.7171, 0.4701], ["Sb", 0.1343, 0.3652, 0.423], ["Sb", 0.3769, 0.1286, 0.4222], ["Sb", 0.1297, 0.8829, 0.4196], ["Sb", 0.391, 0.6293, 0.4177], ["Sb", 0.6345, 0.3738, 0.42], ["Sb", 0.8702, 0.1248, 0.4236], ["Sb", 0.6369, 0.872, 0.426], ["Sb", 0.8862, 0.6251, 0.4136], ["Ga", 0.9974, 0.2507, 0.3754], ["Ga", 0.2556, 0.0045, 0.3732], ["Ga", 0.0068, 0.7602, 0.3714], ["Ga", 0.255, 0.4985, 0.3747], ["Ga", 0.4992, 0.2576, 0.3742], ["Ga", 0.7514, 0.9981, 0.3752], ["Ga", 0.5091, 0.7607, 0.3735], ["Ga", 0.7516, 0.4972, 0.3715], ["Sb", 0.125, 0.125, 0.326], ["Sb", 0.375, 0.375, 0.326], ["Sb", 0.125, 0.625, 0.326], ["Sb", 0.375, 0.875, 0.326], ["Sb", 0.625, 0.125, 0.326], ["Sb", 0.875, 0.375, 0.326], ["Sb", 0.625, 0.625, 0.326], ["Sb", 0.875, 0.875, 0.326], ["Ga", 0.0, 0.0, 0.2794], ["Ga", 0.25, 0.25, 0.2794], ["Ga", 0.0, 0.5, 0.2794], ["Ga", 0.25, 0.75, 0.2794], ["Ga", 0.5, 0.0, 0.2794], ["Ga", 0.75, 0.25, 0.2794], ["Ga", 0.5, 0.5, 0.2794], ["Ga", 0.75, 0.75, 0.2794], ["Sb", 0.125, 0.375, 0.2329], ["Sb", 0.375, 0.125, 0.2329], ["Sb", 0.125, 0.875, 0.2329], ["Sb", 0.375, 0.625, 0.2329], ["Sb", 0.625, 0.375, 0.2329], ["Sb", 0.875, 0.125, 0.2329], ["Sb", 0.625, 0.875, 0.2329], ["Sb", 0.875, 0.625, 0.2329], ["Ga", 0.0, 0.25, 0.1863], ["Ga", 0.25, 0.0, 0.1863], ["Ga", 0.0, 0.75, 0.1863], ["Ga", 0.25, 0.5, 0.1863], ["Ga", 0.5, 0.25, 0.1863], ["Ga", 0.75, 0.0, 0.1863], ["Ga", 0.5, 0.75, 0.1863], ["Ga", 0.75, 0.5, 0.1863], ["Sb", 0.125, 0.125, 0.1397], ["Sb", 0.375, 0.375, 0.1397], ["Sb", 0.125, 0.625, 0.1397], ["Sb", 0.375, 0.875, 0.1397], ["Sb", 0.625, 0.125, 0.1397], ["Sb", 0.875, 0.375, 0.1397], ["Sb", 0.625, 0.625, 0.1397], ["Sb", 0.875, 0.875, 0.1397], ["Ga", 0.0002, 0.0005, 0.0912], ["Ga", 0.2602, 0.2401, 0.0887], ["Ga", 0.0089, 0.4913, 0.0956], ["Ga", 0.2529, 0.7475, 0.0922], ["Ga", 0.4962, 0.0048, 0.0906], ["Ga", 0.7421, 0.2541, 0.0943], ["Ga", 0.5082, 0.4924, 0.0916], ["Ga", 0.7558, 0.7459, 0.093], ["Sb", 0.1212, 0.3666, 0.0468], ["Sb", 0.3724, 0.1093, 0.0365], ["Sb", 0.1202, 0.8632, 0.0434], ["Sb", 0.3814, 0.6184, 0.0479], ["Sb", 0.6223, 0.3602, 0.0409], ["Sb", 0.8635, 0.1291, 0.0492], ["Sb", 0.632, 0.875, 0.0483], ["Sb", 0.879, 0.6058, 0.0502], ["Ga", 0.9677, 0.2676, 0.0019], ["Ga", 0.2596, 0.9251, 0.987], ["Ga", 0.0278, 0.6891, 0.0035], ["Ga", 0.2476, 0.4952, 0.004], ["Ga", 0.5282, 0.2068, 0.9876], ["Ga", 0.729, 0.0206, 0.0011], ["Ga", 0.493, 0.7618, 0.0058], ["Ga", 0.769, 0.4753, 0.0011], ["Al", 0.8563, 0.2315, 0.6664], ["O", 0.4101, 0.8515, 0.5836], ["Al", 0.9687, 0.5409, 0.8163], ["O", 0.6292, 0.1004, 0.9681], ["O", 0.9916, 0.7726, 0.6557], ["Al", 0.1849, 0.7964, 0.8202], ["O", 0.2722, 0.2144, 0.6978], ["O", 0.2569, 0.2305, 0.82], ["Al", 0.5866, 0.671, 0.8483], ["O", 0.7098, 0.0858, 0.5629], ["Al", 0.7209, 0.9888, 0.6629], ["Al", 0.349, 0.6697, 0.8176], ["O", 0.535, 0.4253, 0.5782], ["Al", 0.1861, 0.945, 0.6187], ["Al", 0.9447, 0.896, 0.6185], ["Al", 0.9075, 0.5816, 0.5431], ["O", 0.7759, 0.4935, 0.6482], ["O", 0.8259, 0.2755, 0.615], ["O", 0.1086, 0.1154, 0.4957], ["Al", 0.4707, 0.854, 0.9329], ["Al", 0.6835, 0.6483, 0.7068], ["O", 0.6515, 0.8415, 0.5417], ["Al", 0.9054, 0.4006, 0.9228], ["Al", 0.1257, 0.3152, 0.8845], ["Al", 0.0882, 0.2037, 0.5396], ["O", 0.6273, 0.7634, 0.7291], ["Al", 0.3407, 0.1577, 0.6507], ["O", 0.3279, 0.42, 0.5613], ["Al", 0.9213, 0.834, 0.5402], ["O", 0.2632, 0.6362, 0.5742], ["Al", 0.7459, 0.4773, 0.8724], ["O", 0.1087, 0.0439, 0.7323], ["O", 0.4443, 0.0591, 0.6555], ["O", 0.972, 0.2739, 0.5343], ["O", 0.0389, 0.0495, 0.8235], ["O", 0.8447, 0.9155, 0.6597], ["Al", 0.4925, 0.9163, 0.8585], ["O", 0.8595, 0.711, 0.5195], ["O", 0.6524, 0.6332, 0.5903], ["Al", 0.2303, 0.1307, 0.9092], ["Al", 0.4687, 0.5012, 0.6736], ["Al", 0.9344, 0.6482, 0.9037], ["O", 0.6547, 0.6009, 0.8877], ["O", 0.6151, 0.5722, 0.8103], ["O", 0.4348, 0.4032, 0.8072], ["Al", 0.1712, 0.6841, 0.9431], ["O", 0.2106, 0.6599, 0.8321], ["O", 0.9713, 0.9618, 0.9039], ["O", 0.2242, 0.5937, 0.9101], ["O", 0.7734, 0.9672, 0.9492], ["Al", 0.3349, 0.321, 0.8539], ["Al", 0.7418, 0.8573, 0.8326], ["O", 0.9507, 0.5507, 0.7034], ["O", 0.6044, 0.1126, 0.4943], ["O", 0.3235, 0.8085, 0.801], ["O", 0.2583, 0.2677, 0.9004], ["O", 0.0442, 0.2876, 0.8377], ["Al", 0.233, 0.074, 0.7097], ["O", 0.7525, 0.3024, 0.5103], ["Al", 0.2962, 0.5156, 0.5991], ["O", 0.2221, 0.8175, 0.9421], ["Al", 0.2488, 0.3075, 0.5825], ["O", 0.7437, 0.9517, 0.8751], ["O", 0.2309, 0.0193, 0.9432], ["O", 0.2071, 0.419, 0.6201], ["O", 0.4086, 0.8786, 0.9799], ["O", 0.8116, 0.3478, 0.8852], ["Al", 0.7275, 0.1756, 0.604], ["O", 0.2001, 0.834, 0.6498], ["O", 0.9779, 0.6478, 0.7801], ["O", 0.3131, 0.4095, 0.9685], ["O", 0.5486, 0.7422, 0.9496], ["O", 0.1149, 0.6142, 0.6383], ["O", 0.045, 0.9992, 0.6198], ["O", 0.2142, 0.0704, 0.6534], ["Al", 0.8576, 0.4141, 0.6126], ["Al", 0.5041, 0.318, 0.6141], ["O", 0.3451, 0.0, 0.7242], ["Al", 0.5246, 0.5627, 0.5895], ["Al", 0.4984, 0.7506, 0.6979], ["O", 0.6477, 0.6393, 0.4946], ["O", 0.0922, 0.15, 0.8937], ["O", 0.9933, 0.1754, 0.6746], ["O", 0.8408, 0.1526, 0.8259], ["Al", 0.3614, 0.7369, 0.5577], ["O", 0.6554, 0.1656, 0.8879], ["Al", 0.6117, 0.6088, 0.9413], ["O", 0.4205, 0.4122, 0.8832], ["Al", 0.8369, 0.4696, 0.6992], ["O", 0.0215, 0.6898, 0.9441], ["O", 0.0126, 0.148, 0.9735], ["O", 0.4464, 0.0007, 0.8194], ["O", 0.0227, 0.5886, 0.863], ["O", 0.2654, 0.7559, 0.5165], ["O", 0.7637, 0.122, 0.6534], ["O", 0.5447, 0.9598, 0.9071], ["O", 0.8822, 0.6442, 0.5964], ["O", 0.0496, 0.6093, 0.5566], ["Al", 0.8411, 0.897, 0.9099], ["O", 0.0571, 0.4619, 0.7847], ["O", 0.8767, 0.818, 0.7358], ["Al", 0.2517, 0.9122, 0.901], ["O", 0.2568, 0.0176, 0.7936], ["Al", 0.0814, 0.1317, 0.6347], ["Al", 0.9828, 0.165, 0.8498], ["O", 0.8383, 0.3293, 0.7025], ["O", 0.0884, 0.2524, 0.751], ["Al", 0.0047, 0.1507, 0.7295], ["Al", 0.34, 0.1097, 0.8312], ["O", 0.8384, 0.4611, 0.5634], ["O", 0.3861, 0.8488, 0.8882], ["Al", 0.7646, 0.6219, 0.6237], ["Al", 0.6375, 0.8994, 0.7485], ["O", 0.1282, 0.2102, 0.5942], ["Al", 0.4258, 0.415, 0.9382], ["O", 0.2005, 0.4185, 0.8495], ["O", 0.4939, 0.9008, 0.7493], ["Al", 0.9188, 0.7797, 0.783], ["Al", 0.7075, 0.9433, 0.5713], ["O", 0.8629, 0.7674, 0.8908], ["Al", 0.0975, 0.4708, 0.6505], ["O", 0.4867, 0.0376, 0.5734], ["Al", 0.6175, 0.7074, 0.5418], ["O", 0.8717, 0.3731, 0.9746], ["Al", 0.2974, 0.6198, 0.7257], ["O", 0.854, 0.5304, 0.908], ["Al", 0.8731, 0.7929, 0.6859], ["O", 0.4511, 0.6217, 0.8493], ["Al", 0.5442, 0.2684, 0.8857], ["Al", 0.1301, 0.7284, 0.672], ["O", 0.5135, 0.5162, 0.9506], ["Al", 0.373, 0.9364, 0.7769], ["O", 0.4694, 0.2455, 0.5346], ["O", 0.9312, 0.489, 0.4999], ["O", 0.7681, 0.7027, 0.6685], ["Al", 0.1427, 0.3325, 0.8002], ["Al", 0.6646, 0.0369, 0.9172], ["O", 0.7232, 0.5899, 0.9719], ["O", 0.5954, 0.219, 0.5995], ["Al", 0.4508, 0.3824, 0.5351], ["Al", 0.8724, 0.3653, 0.5231], ["O", 0.1332, 0.44, 0.7009], ["Al", 0.4754, 0.9743, 0.6995], ["O", 0.1562, 0.6529, 0.7191], ["Al", 0.1891, 0.321, 0.721], ["O", 0.5021, 0.2827, 0.9385], ["Al", 0.837, 0.0367, 0.7932], ["O", 0.9843, 0.4127, 0.6319], ["Al", 0.7823, 0.2131, 0.8712], ["Al", 0.1198, 0.9967, 0.7832], ["O", 0.9557, 0.9195, 0.5025], ["O", 0.8965, 0.0824, 0.7495], ["O", 0.1675, 0.6256, 0.9925], ["Al", 0.5088, 0.4743, 0.8441], ["O", 0.6341, 0.9868, 0.7054], ["O", 0.6433, 0.9448, 0.6204], ["O", 0.6195, 0.3898, 0.8631], ["O", 0.1457, 0.8677, 0.8646], ["O", 0.4891, 0.8617, 0.6648], ["O", 0.4614, 0.4734, 0.4974], ["O", 0.3661, 0.7262, 0.7079], ["O", 0.4389, 0.2095, 0.8553], ["O", 0.2879, 0.0407, 0.8741], ["O", 0.2487, 0.9914, 0.5756], ["Al", 0.5639, 0.1462, 0.5493], ["O", 0.7152, 0.9514, 0.789], ["Al", 0.746, 0.5911, 0.7905], ["O", 0.8944, 0.1596, 0.8966], ["O", 0.3627, 0.2548, 0.6137], ["O", 0.2488, 0.375, 0.764], ["Al", 0.1695, 0.6489, 0.5322], ["Al", 0.9909, 0.0968, 0.927], ["O", 0.0222, 0.8107, 0.5802], ["O", 0.4023, 0.9557, 0.5009], ["Al", 0.0152, 0.9277, 0.8534], ["O", 0.3386, 0.5883, 0.7753], ["O", 0.0416, 0.3818, 0.917], ["O", 0.7799, 0.7308, 0.8043], ["O", 0.7485, 0.5513, 0.737], ["O", 0.5578, 0.6149, 0.6838], ["Al", 0.3727, 0.9705, 0.5515], ["Al", 0.4952, 0.944, 0.6176], ["O", 0.0823, 0.8552, 0.7897], ["O", 0.4157, 0.5571, 0.6264], ["Al", 0.0548, 0.5485, 0.7387], ["Al", 0.1665, 0.5546, 0.8663], ["Al", 0.0197, 0.6799, 0.6045], ["O", 0.37, 0.4927, 0.7122], ["O", 0.1401, 0.6192, 0.4807], ["O", 0.8943, 0.8991, 0.8202], ["O", 0.5935, 0.8139, 0.8422], ["O", 0.8442, 0.9031, 0.5786], ["O", 0.4813, 0.6595, 0.5521], ["O", 0.5178, 0.3761, 0.6613], ["Al", 0.3662, 0.4494, 0.7658], ["O", 0.218, 0.2632, 0.5297], ["O", 0.8263, 0.5117, 0.8242]]}, "structure_after_r2scan": {"lattice_angstrom": [[12.272, 0.0, 0.0], [0.0, 12.272, 0.0], [0.0, 0.0, 32.94]], "sites_fractional": [["Ga", 0.0123, 0.0143, 0.4676], ["Ga", 0.2202, 0.2129, 0.474], ["Ga", 0.025, 0.5221, 0.458], ["Ga", 0.2374, 0.7334, 0.4588], ["Ga", 0.504, 0.0106, 0.4682], ["Ga", 0.7026, 0.2121, 0.4714], ["Ga", 0.544, 0.5369, 0.4623], ["Ga", 0.7597, 0.7177, 0.4692], ["Sb", 0.1318, 0.3651, 0.4226], ["Sb", 0.3735, 0.1295, 0.4223], ["Sb", 0.1284, 0.8838, 0.4192], ["Sb", 0.3886, 0.6315, 0.4175], ["Sb", 0.6319, 0.374, 0.4202], ["Sb", 0.8662, 0.1249, 0.4244], ["Sb", 0.6354, 0.8733, 0.4266], ["Sb", 0.8829, 0.6266, 0.4135], ["Ga", 0.995, 0.2491, 0.3752], ["Ga", 0.2556, 0.0046, 0.3726], ["Ga", 0.0059, 0.7601, 0.3711], ["Ga", 0.2548, 0.4981, 0.3745], ["Ga", 0.4981, 0.2572, 0.3739], ["Ga", 0.7515, 0.9979, 0.3749], ["Ga", 0.5092, 0.7612, 0.3731], ["Ga", 0.7509, 0.4962, 0.3713], ["Sb", 0.125, 0.125, 0.326], ["Sb", 0.375, 0.375, 0.326], ["Sb", 0.125, 0.625, 0.326], ["Sb", 0.375, 0.875, 0.326], ["Sb", 0.625, 0.125, 0.326], ["Sb", 0.875, 0.375, 0.326], ["Sb", 0.625, 0.625, 0.326], ["Sb", 0.875, 0.875, 0.326], ["Ga", 0.0, 0.0, 0.2794], ["Ga", 0.25, 0.25, 0.2794], ["Ga", 0.0, 0.5, 0.2794], ["Ga", 0.25, 0.75, 0.2794], ["Ga", 0.5, 0.0, 0.2794], ["Ga", 0.75, 0.25, 0.2794], ["Ga", 0.5, 0.5, 0.2794], ["Ga", 0.75, 0.75, 0.2794], ["Sb", 0.125, 0.375, 0.2329], ["Sb", 0.375, 0.125, 0.2329], ["Sb", 0.125, 0.875, 0.2329], ["Sb", 0.375, 0.625, 0.2329], ["Sb", 0.625, 0.375, 0.2329], ["Sb", 0.875, 0.125, 0.2329], ["Sb", 0.625, 0.875, 0.2329], ["Sb", 0.875, 0.625, 0.2329], ["Ga", 0.0, 0.25, 0.1863], ["Ga", 0.25, 0.0, 0.1863], ["Ga", 0.0, 0.75, 0.1863], ["Ga", 0.25, 0.5, 0.1863], ["Ga", 0.5, 0.25, 0.1863], ["Ga", 0.75, 0.0, 0.1863], ["Ga", 0.5, 0.75, 0.1863], ["Ga", 0.75, 0.5, 0.1863], ["Sb", 0.125, 0.125, 0.1397], ["Sb", 0.375, 0.375, 0.1397], ["Sb", 0.125, 0.625, 0.1397], ["Sb", 0.375, 0.875, 0.1397], ["Sb", 0.625, 0.125, 0.1397], ["Sb", 0.875, 0.375, 0.1397], ["Sb", 0.625, 0.625, 0.1397], ["Sb", 0.875, 0.875, 0.1397], ["Ga", 0.9988, 0.0011, 0.0913], ["Ga", 0.2571, 0.2413, 0.0886], ["Ga", 0.0081, 0.4915, 0.0955], ["Ga", 0.2506, 0.749, 0.0924], ["Ga", 0.4953, 0.0052, 0.0907], ["Ga", 0.7406, 0.2546, 0.0942], ["Ga", 0.506, 0.4935, 0.0917], ["Ga", 0.7553, 0.7463, 0.0932], ["Sb", 0.1169, 0.3652, 0.0459], ["Sb", 0.3685, 0.1086, 0.036], ["Sb", 0.1154, 0.863, 0.0433], ["Sb", 0.3768, 0.6182, 0.0478], ["Sb", 0.6178, 0.3594, 0.0408], ["Sb", 0.8598, 0.1274, 0.0491], ["Sb", 0.6295, 0.8742, 0.0479], ["Sb", 0.8747, 0.6044, 0.0504], ["Ga", 0.961, 0.266, 0.0016], ["Ga", 0.2554, 0.93, 0.9882], ["Ga", 0.0216, 0.6904, 0.0044], ["Ga", 0.2418, 0.4967, 0.0042], ["Ga", 0.5238, 0.2087, 0.9878], ["Ga", 0.724, 0.0203, 0.0009], ["Ga", 0.4878, 0.7621, 0.0065], ["Ga", 0.7635, 0.4758, 0.0015], ["Al", 0.8487, 0.2307, 0.6655], ["O", 0.4025, 0.8515, 0.5831], ["Al", 0.9593, 0.5423, 0.816], ["O", 0.6237, 0.1011, 0.9685], ["O", 0.9833, 0.7718, 0.6558], ["Al", 0.18, 0.7997, 0.8203], ["O", 0.2639, 0.2141, 0.6971], ["O", 0.2497, 0.2329, 0.8197], ["Al", 0.5781, 0.6709, 0.8482], ["O", 0.7029, 0.085, 0.5624], ["Al", 0.7138, 0.9882, 0.6614], ["Al", 0.3411, 0.6711, 0.8178], ["O", 0.528, 0.4259, 0.5774], ["Al", 0.1778, 0.9439, 0.6179], ["Al", 0.9371, 0.895, 0.6176], ["Al", 0.9008, 0.5814, 0.5417], ["O", 0.7683, 0.493, 0.6475], ["O", 0.8182, 0.2762, 0.6144], ["O", 0.1039, 0.1167, 0.4946], ["Al", 0.4634, 0.8532, 0.9334], ["Al", 0.6742, 0.6479, 0.706], ["O", 0.6435, 0.8411, 0.541], ["Al", 0.8966, 0.3994, 0.9227], ["Al", 0.1176, 0.3157, 0.8837], ["Al", 0.0822, 0.2032, 0.5385], ["O", 0.6155, 0.7627, 0.7279], ["Al", 0.3329, 0.1571, 0.65], ["O", 0.322, 0.42, 0.5608], ["Al", 0.9154, 0.834, 0.5392], ["O", 0.2555, 0.6365, 0.5734], ["Al", 0.7376, 0.4763, 0.8723], ["O", 0.1016, 0.0451, 0.7322], ["O", 0.4373, 0.0597, 0.6552], ["O", 0.9657, 0.274, 0.5346], ["O", 0.0298, 0.0498, 0.8227], ["O", 0.8366, 0.9137, 0.6584], ["Al", 0.4838, 0.9179, 0.8592], ["O", 0.8532, 0.7109, 0.519], ["O", 0.6447, 0.6327, 0.5898], ["Al", 0.222, 0.1319, 0.9093], ["Al", 0.4596, 0.4996, 0.6727], ["Al", 0.9258, 0.6478, 0.904], ["O", 0.6453, 0.5991, 0.8873], ["O", 0.6042, 0.5704, 0.8102], ["O", 0.4236, 0.4038, 0.8077], ["Al", 0.1627, 0.6859, 0.9435], ["O", 0.2033, 0.6632, 0.8329], ["O", 0.9628, 0.9615, 0.902], ["O", 0.2147, 0.5943, 0.9106], ["O", 0.7671, 0.9679, 0.9486], ["Al", 0.3278, 0.3227, 0.8535], ["Al", 0.73, 0.8585, 0.8322], ["O", 0.9395, 0.5503, 0.7046], ["O", 0.597, 0.114, 0.4944], ["O", 0.3186, 0.8102, 0.8011], ["O", 0.2496, 0.2689, 0.8998], ["O", 0.0367, 0.2872, 0.8368], ["Al", 0.2256, 0.073, 0.709], ["O", 0.7455, 0.3011, 0.5115], ["Al", 0.2878, 0.5155, 0.5979], ["O", 0.2137, 0.8194, 0.9428], ["Al", 0.2422, 0.3069, 0.5812], ["O", 0.7354, 0.9512, 0.8744], ["O", 0.2256, 0.0215, 0.9435], ["O", 0.1986, 0.4189, 0.6187], ["O", 0.4022, 0.8774, 0.9805], ["O", 0.8024, 0.3467, 0.885], ["Al", 0.721, 0.1762, 0.6027], ["O", 0.1908, 0.8338, 0.6497], ["O", 0.9665, 0.6508, 0.7808], ["O", 0.3052, 0.4084, 0.9687], ["O", 0.542, 0.7416, 0.9497], ["O", 0.1062, 0.6138, 0.6379], ["O", 0.0369, 0.9988, 0.6196], ["O", 0.2065, 0.0695, 0.6529], ["Al", 0.8504, 0.4142, 0.6116], ["Al", 0.4955, 0.317, 0.6124], ["O", 0.3369, 0.9984, 0.7235], ["Al", 0.5168, 0.563, 0.5888], ["Al", 0.4899, 0.7488, 0.6956], ["O", 0.6422, 0.6385, 0.4941], ["O", 0.0842, 0.1499, 0.8928], ["O", 0.9862, 0.1752, 0.6737], ["O", 0.8325, 0.1513, 0.8252], ["Al", 0.354, 0.7372, 0.5567], ["O", 0.6478, 0.1652, 0.8879], ["Al", 0.6042, 0.6084, 0.9414], ["O", 0.4118, 0.4135, 0.8835], ["Al", 0.8278, 0.4678, 0.6986], ["O", 0.0127, 0.6895, 0.9443], ["O", 0.0054, 0.1475, 0.9723], ["O", 0.4394, 0.0028, 0.8201], ["O", 0.0138, 0.5893, 0.8628], ["O", 0.2582, 0.7567, 0.516], ["O", 0.7582, 0.1208, 0.6518], ["O", 0.5377, 0.9593, 0.9077], ["O", 0.875, 0.6431, 0.5961], ["O", 0.0427, 0.6095, 0.5558], ["Al", 0.8329, 0.8964, 0.9091], ["O", 0.0488, 0.4641, 0.7843], ["O", 0.8603, 0.8174, 0.7352], ["Al", 0.2439, 0.9134, 0.9018], ["O", 0.2523, 0.0223, 0.7931], ["Al", 0.0745, 0.1311, 0.6337], ["Al", 0.9751, 0.1646, 0.8494], ["O", 0.8289, 0.3275, 0.7019], ["O", 0.0794, 0.2535, 0.7501], ["Al", 0.9968, 0.1506, 0.7288], ["Al", 0.3329, 0.1115, 0.8313], ["O", 0.8319, 0.4615, 0.5627], ["O", 0.3781, 0.8504, 0.8888], ["Al", 0.7569, 0.6214, 0.623], ["Al", 0.6314, 0.8992, 0.7471], ["O", 0.1218, 0.2099, 0.5935], ["Al", 0.4179, 0.4146, 0.9384], ["O", 0.1916, 0.4207, 0.849], ["O", 0.4892, 0.9078, 0.7497], ["Al", 0.8999, 0.7773, 0.7826], ["Al", 0.7006, 0.9426, 0.5701], ["O", 0.8544, 0.7662, 0.8904], ["Al", 0.0906, 0.4701, 0.6494], ["O", 0.4783, 0.0379, 0.5731], ["Al", 0.6106, 0.7068, 0.5407], ["O", 0.8646, 0.372, 0.9745], ["Al", 0.2896, 0.6218, 0.726], ["O", 0.8454, 0.5295, 0.9077], ["Al", 0.8639, 0.7921, 0.6852], ["O", 0.4424, 0.6218, 0.8493], ["Al", 0.5372, 0.2681, 0.8859], ["Al", 0.1212, 0.728, 0.6716], ["O", 0.5062, 0.5154, 0.9506], ["Al", 0.3678, 0.9392, 0.777], ["O", 0.4614, 0.2462, 0.5357], ["O", 0.9256, 0.4879, 0.4993], ["O", 0.7591, 0.7019, 0.6678], ["Al", 0.1351, 0.3341, 0.7998], ["Al", 0.6572, 0.0372, 0.9175], ["O", 0.716, 0.5891, 0.9719], ["O", 0.5887, 0.2187, 0.5991], ["Al", 0.4439, 0.383, 0.5341], ["Al", 0.8663, 0.3652, 0.5225], ["O", 0.1252, 0.4399, 0.7], ["Al", 0.4681, 0.9743, 0.6991], ["O", 0.148, 0.6519, 0.7185], ["Al", 0.1809, 0.3206, 0.7202], ["O", 0.4949, 0.2828, 0.9383], ["Al", 0.8294, 0.0362, 0.7922], ["O", 0.975, 0.4136, 0.6326], ["Al", 0.7743, 0.2119, 0.8704], ["Al", 0.1155, 1.0, 0.7833], ["O", 0.952, 0.9201, 0.5022], ["O", 0.8875, 0.0835, 0.7484], ["O", 0.1597, 0.6264, 0.9929], ["Al", 0.5, 0.4744, 0.8444], ["O", 0.6283, 0.9858, 0.7039], ["O", 0.6358, 0.9436, 0.6192], ["O", 0.6106, 0.3892, 0.8628], ["O", 0.1392, 0.8695, 0.8648], ["O", 0.4807, 0.8619, 0.6639], ["O", 0.4534, 0.473, 0.4962], ["O", 0.3593, 0.7282, 0.7088], ["O", 0.4315, 0.2109, 0.8553], ["O", 0.2795, 0.0423, 0.874], ["O", 0.2411, 0.9905, 0.5751], ["Al", 0.5565, 0.1457, 0.5486], ["O", 0.7075, 0.9513, 0.7882], ["Al", 0.7344, 0.5891, 0.79], ["O", 0.8865, 0.1594, 0.8958], ["O", 0.3545, 0.254, 0.6131], ["O", 0.24, 0.3759, 0.7631], ["Al", 0.1626, 0.6492, 0.531], ["Al", 0.9829, 0.0956, 0.926], ["O", 0.0148, 0.8104, 0.5802], ["O", 0.3975, 0.9544, 0.5005], ["Al", 0.0082, 0.9256, 0.8516], ["O", 0.3269, 0.5885, 0.7758], ["O", 0.0325, 0.3813, 0.916], ["O", 0.7648, 0.73, 0.804], ["O", 0.737, 0.5502, 0.7365], ["O", 0.5493, 0.6135, 0.6823], ["Al", 0.365, 0.9703, 0.5507], ["Al", 0.4876, 0.9442, 0.6168], ["O", 0.0798, 0.8601, 0.7901], ["O", 0.407, 0.5568, 0.6257], ["Al", 0.0471, 0.5462, 0.7378], ["Al", 0.1577, 0.5568, 0.8665], ["Al", 0.0123, 0.6786, 0.6034], ["O", 0.364, 0.495, 0.7124], ["O", 0.135, 0.6188, 0.4799], ["O", 0.8861, 0.8964, 0.819], ["O", 0.5837, 0.8141, 0.8423], ["O", 0.8374, 0.903, 0.5776], ["O", 0.4741, 0.6598, 0.5515], ["O", 0.5071, 0.3744, 0.6601], ["Al", 0.357, 0.4504, 0.7659], ["O", 0.2111, 0.2647, 0.529], ["O", 0.8166, 0.5118, 0.8237]]}, "definitions": "The barrier for holes is the channel's valence edge less the insulator's, and that for electrons is the insulator's conduction edge less the channel's. By our own rule, the glass's valence edge passes over one filled level for every 20 anions, which in oxides usually puts it 0.2 to 0.7 eV under the highest, and with nitrogen can put it further. Its conduction edge passes over up to as many empty levels that are spread over fewer than ten atoms.", "run_times": ["r²SCAN and HSE06 on the channel's crystal in our DFT code (8 atoms): 64 s on 16 vCPUs (AMD EPYC).", "melt, quench and vibrations of the glass with PET-MAD, 6 runs (125 atoms): 1,840 to 2,189 s each on 4 vCPUs (Intel Xeon).", "r²SCAN relaxation of the glass in our DFT code, 6 runs (125 atoms): 111 to 282 s each on 16 vCPUs (AMD EPYC, Intel Xeon).", "levels of the glass in our DFT code, once with HSE06 and twice with dielectric-dependent PBE0, 6 runs (125 atoms): 141 to 354 s each on 16 vCPUs (AMD EPYC, Intel Xeon).", "melt and quench of the insulator on the channel with PET-MAD, 10 runs (285 atoms): 723 to 1,754 s each on 16 vCPUs (AMD EPYC, Intel Xeon).", "r²SCAN relaxation of the stack in our DFT code, 10 runs (285 atoms): 217 to 1,145 s each on 16 vCPUs (AMD EPYC, Intel Xeon)."]}